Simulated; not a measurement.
{"formula": "Sr4Sn3O10", "space_group": "I4/mmm", "property": "phonon spectrum", "method": {"name": "harmonic phonons by finite displacements in r²SCAN", "program": "Our DFT code for the forces and phonopy 4.13 for the interpolation, with our own scripts for the force constants and sums", "known_error": "In our tests of r²SCAN, 11 of 136 crystals with a measured structure had an imaginary mode, and in 7 crystals whose lowest mode was at 20i to 73i cm⁻¹, VASP's lay within 9 cm⁻¹ of it."}, "notes": ["The force constants are from frozen waves at 10 distinct wavevectors, on a superlattice that is at least 11 Å across.", "The LO–TO splitting is from Born charges and ε∞ found by perturbation theory in our DFT code with r²SCAN.", "The optical frequencies at Γ are without the shift of the longitudinal modes.", "The zone's boundary is listed only where a wave doubles the cell.", "The dispersion's lines are in the reciprocal axes of the conventional cell, and run from Γ up to the wave that doubles the primitive cell. At ζ = 0 the longitudinal modes have their shift for that direction.", "A negative frequency is an imaginary one.", "Wavevectors q are in the reciprocal axes of the conventional cell.", "The values leave out spin–orbit coupling.", "The remaining notes are on the crystal's structure and ground state.", "The gap in r²SCAN is typically 20 to 30% too narrow, by our tests."], "caution": "Some of these results are doubtful; see the notes after them.", "values": {"has_imaginary_modes": true, "most_imaginary_frequency_cm-1": -159, "most_imaginary_at": "q = (1/2, 1/2, 1/2)", "highest_frequency_cm-1": 823, "optical_frequencies_at_gamma_cm-1": [64, 64, 66, 66, 78, 78, 93, 93, 109, 109, 112, 112, 124, 133, 147, 176, 189, 189, 191, 201, 201, 203, 212, 212, 224, 228, 232, 232, 234, 237, 237, 248, 248, 250, 250, 281, 404, 406, 607, 613, 701, 701, 703, 703, 703, 703, 739, 762], "highest_longitudinal_frequency_at_gamma_cm-1": 783, "frequencies_at_zone_boundary_cm-1": {"q = (1/2, 1/2, 0)": [-159, -143, -134, -121, -120, -79, -28, 71, 78, 81, 83, 92, 98, 101, 102, 111, 135, 144, 149, 152, 185, 193, 208, 222, 229, 267, 275, 278, 292, 293, 324, 324, 341, 342, 351, 352, 359, 359, 364, 380, 387, 535, 544, 568, 582, 582, 600, 660, 803, 811, 823], "q = (1/2, 0, 1/2)": [-124, 34, 77, 78, 88, 89, 91, 92, 92, 107, 114, 118, 127, 129, 129, 146, 153, 167, 170, 194, 206, 220, 229, 229, 231, 232, 232, 234, 236, 236, 249, 250, 259, 289, 301, 325, 331, 374, 377, 403, 412, 548, 556, 599, 654, 703, 704, 704, 763, 781, 797], "q = (0, 0, 1)": [36, 36, 43, 43, 71, 74, 74, 76, 76, 82, 95, 95, 105, 105, 115, 115, 156, 159, 187, 192, 192, 195, 195, 203, 211, 214, 222, 222, 224, 224, 229, 233, 239, 239, 248, 248, 250, 250, 393, 402, 409, 613, 669, 701, 701, 703, 703, 703, 703, 762, 777]}, "dispersion_cm-1": {"(ζ, 0, 0)": {"ζ = 0": [0, 0, 0, 64, 64, 66, 67, 78, 78, 93, 109, 109, 110, 112, 124, 133, 147, 156, 176, 189, 190, 191, 201, 203, 204, 212, 212, 224, 228, 232, 232, 234, 237, 238, 248, 250, 250, 281, 393, 404, 406, 607, 613, 701, 703, 703, 703, 703, 739, 762, 783], "ζ = 1/2": [-124, 35, 77, 78, 88, 89, 91, 91, 92, 109, 113, 114, 126, 129, 132, 150, 153, 156, 183, 187, 207, 220, 229, 229, 232, 232, 232, 234, 236, 237, 249, 250, 257, 294, 297, 327, 329, 374, 377, 403, 412, 548, 556, 599, 654, 703, 704, 704, 763, 781, 797], "ζ = 1": [36, 36, 43, 43, 71, 74, 74, 76, 76, 82, 95, 95, 105, 105, 115, 115, 156, 159, 187, 192, 192, 195, 195, 203, 211, 214, 222, 222, 224, 224, 229, 233, 239, 239, 248, 248, 250, 250, 393, 402, 409, 613, 669, 701, 701, 703, 703, 703, 703, 762, 777]}, "(ζ, ζ, 0)": {"ζ = 0": [0, 0, 0, 64, 64, 66, 67, 78, 78, 93, 109, 109, 110, 112, 124, 133, 147, 156, 176, 189, 190, 191, 201, 203, 204, 212, 212, 224, 228, 232, 232, 234, 237, 238, 248, 250, 250, 281, 393, 404, 406, 607, 613, 701, 703, 703, 703, 703, 739, 762, 783], "ζ = 1/4": [20, 57, 68, 74, 76, 82, 83, 86, 91, 92, 97, 101, 103, 107, 117, 120, 125, 131, 139, 156, 166, 173, 195, 204, 214, 237, 242, 243, 248, 263, 271, 282, 288, 299, 311, 320, 326, 348, 383, 393, 400, 559, 571, 623, 648, 653, 653, 664, 796, 801, 813], "ζ = 1/2": [-159, -143, -134, -121, -120, -79, -28, 71, 78, 81, 83, 92, 98, 101, 102, 111, 135, 144, 149, 152, 185, 193, 208, 222, 229, 267, 275, 278, 292, 293, 324, 324, 341, 342, 351, 352, 359, 359, 364, 380, 387, 535, 544, 568, 582, 582, 600, 660, 803, 811, 823]}, "(0, 0, ζ)": {"ζ = 0": [0, 0, 0, 64, 64, 66, 66, 78, 78, 93, 93, 109, 109, 112, 112, 133, 139, 173, 176, 189, 189, 191, 201, 201, 203, 212, 212, 228, 228, 232, 232, 234, 237, 237, 248, 248, 250, 250, 392, 404, 408, 613, 669, 701, 701, 703, 703, 703, 703, 762, 777], "ζ = 1/2": [20, 20, 39, 55, 55, 71, 71, 77, 77, 94, 94, 107, 107, 110, 114, 114, 151, 163, 186, 190, 190, 196, 198, 198, 203, 216, 216, 224, 229, 229, 229, 234, 239, 239, 248, 248, 250, 250, 392, 403, 409, 613, 669, 701, 701, 703, 703, 703, 703, 762, 777], "ζ = 1": [36, 36, 43, 43, 71, 74, 74, 76, 76, 82, 95, 95, 105, 105, 115, 115, 156, 159, 187, 192, 192, 195, 195, 203, 211, 214, 222, 222, 224, 224, 229, 233, 239, 239, 248, 248, 250, 250, 393, 402, 409, 613, 669, 701, 701, 703, 703, 703, 703, 762, 777]}}, "density_of_states": {"bin_width_cm-1": 50, "percent_of_modes": [1, 16, 15, 10, 11, 10, 7, 5, 2, 0, 1, 4, 3, 5, 1, 4, 2], "percent_imaginary": 3.4}, "mean_frequency_cm-1": null, "zero_point_energy_meV_per_atom": null, "vibrational_entropy_J_per_K_mol_atoms": null, "isochoric_heat_capacity_J_per_K_mol_atoms": null}, "structure": {"cell": {"a": 4.063, "c": 28.78}, "sites": [["Sr", "4e", 0, 0, 0.2963], ["Sr", "4e", 0, 0, 0.4304], ["Sn", "2a", 0, 0, 0], ["Sn", "4e", 0, 0, 0.1416], ["O", "4c", 0, 0.5, 0], ["O", "4e", 0, 0, 0.0706], ["O", "4e", 0, 0, 0.2126], ["O", "8g", 0, 0.5, 0.14]], "relaxed_in": "r²SCAN", "starting_structure": "a calculated one from the Open Quantum Materials Database"}, "ground_state": {"method": "r²SCAN", "program": "our DFT code", "energy_above_hull_meV_per_atom": 20, "magnetic_order": "none"}, "notes_on_the_results": {"notes": ["There are imaginary modes at 6 of the 10 wavevectors that were calculated. The lowest calculated mode is 159i cm⁻¹ at q = (1/2, 1/2, 1/2). It has 100% of its kinetic energy on O, and moves the atoms mostly perpendicular to c. O moves furthest. So the crystal would distort at 0 K, unless zero-point motion prevents it. Heat can make such a structure stable, which harmonic phonons can't show.", "The sums over the modes don't count as values, since they need every mode to be real. With every imaginary mode, which is 3.4% of all, taken as a real one of the same size, the sums over the zone give a mean frequency of 288 cm⁻¹, a zero-point energy of 53.5 meV per atom, and at 298 K an entropy of 26.5 and a heat capacity of 20.6 J/(K·mol of atoms). The lowest gap in the spectrum runs from 412 to 535 cm⁻¹."]}, "run_times": {"this_property": ["Our DFT code, r²SCAN single point (17 atoms, 256 k-points): 28 s on 4 vCPUs (AMD EPYC).", "Our DFT code, r²SCAN single point, 104 runs: from 18 s (17 atoms, 256 k-points) to 2.0 min (68 atoms, 64 k-points) on 16 vCPUs (AMD EPYC), summing to 1.9 h.", "Our DFT code, r²SCAN DFPT permittivity and Born charges with their ground state (17 atoms, 49 k-points, further k-points of its own for the field's response): 12 s on 16 vCPUs (AMD EPYC).", "phonopy, phonon spectrum and thermal properties from given force constants (17 atoms): 6 s on 4 vCPUs (AMD EPYC).", "phonopy, phonon density of states from given force constants (17 atoms): 4 s on 4 vCPUs (AMD EPYC).", "phonopy, phonon dispersion from given force constants (17 atoms): 2 s on 4 vCPUs (AMD EPYC).", "Together these used 31 vCPU-hours."]}}